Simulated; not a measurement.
{"formula": "Ba8AgAu3", "space_group": "R-3m", "property": "magnetic moments under pressure", "method": {"name": "r²SCAN+rVV10, from cells of slightly less and more volume with the shape and atoms relaxed, at 0 K", "program": "dft", "known_error": "In our tests of r²SCAN on three strongly magnetic metals, the net moment's fall with pressure was within 12% of the measured one in two of them, but three times too small in YFe₂, and in 29 crystals whose d ln m/d ln V was 1 or more, another meta-GGA found no magnetic order in half, and typically differed by a factor of two in the rest."}, "notes": ["Its molecules, chains or layers are only weakly bound to one another, so the modulus, and any slope per GPa, is rough.", "The values leave out spin–orbit coupling."], "caution": "The crystal's structure or ground state is in some doubt; see the notes after the results.", "structure": {"cell": {"a": 9.475, "c": 22.222}, "sites": [["Ba", "6c", 0, 0, 0.253], ["Ba", "18h", 0.1636, 0.8364, 0.5861], ["Ag", "3a", 0, 0, 0], ["Au", "9e", 0.5, 0, 0]], "relaxed_in": "r²SCAN+rVV10", "starting_structure": "a calculated one from the Alexandria database"}, "values": {"log_moment_slope_with_log_volume": -1.87, "hydrostatic_bulk_modulus_GPa": 12.0}, "ground_state": {"method": "r²SCAN+rVV10", "program": "dft", "energy_above_hull_meV_per_atom": 33, "magnetic_order": "ferromagnetic", "kind_of_order_is_decided_in_this_method": false}, "notes_on_the_results": {"notes": ["With 2% less and more volume (steps of 0.02 in ln V), and the shape and atoms relaxed, in the same magnetic order, the pressure changes by +0.25 and −0.23 GPa, which is a bulk modulus of 12.0 GPa. Each 1% of volume changes a by 0.23% and c by 0.54%.", "The integral of the spin density's size, which is 0.18 μB per atom, changes by +3.20% when squeezed and by −4.26% when stretched, so d ln m/d ln V is −1.87. The net moment changes by +0.049 and −0.071 μB per formula unit.", "The remaining notes are on the crystal's structure and ground state.", "The magnetic order is undecided, since a rougher run with opposed spins, which are slight within the atomic spheres, ended near or below parallel spins and wasn't followed up. DFT often gives a metal weak moments that the real one lacks, so this one's may not be real."]}, "run_times": {"this_property": ["r²SCAN+rVV10 relaxation in a fixed cell, 5 runs (12 atoms, 196 k-points, spin-polarised): from 32 s (2 steps) to 4.0 min (3 steps) on 16 vCPUs, summing to 10 min."]}}